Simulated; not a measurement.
{"step": "AlF* → Al* + F*", "face": "NiAl(110)", "about": "Part of a network of reactions for the thermal atomic layer deposition of NiAl on itself. The slab was cut from the crystal at rev-vdW-DF2's lattice (a = 2.881 Å), and is 6.2 Å thick, with its lowest 50% of atoms held and Al and Ni outermost. In rev-vdW-DF2 it had the lowest surface energy of 8 endings of 5 low-index faces that aren't polar, each in its smallest cell, at chemical potentials midway between those of the film's equilibria with its two neighbouring solids. In rev-vdW-DF2's tests of this slab with Cl, CO and an adatom, a finer k-mesh than the energies' moved an energy of adsorption by up to 0.02 eV (1.2%), a wider cell (where the site was the same) by 0.01 eV (1.1%), and more held layers by 0.04 eV (2.9%), where the percentages are of those energies' mean size.", "method": "Plane-wave PAW DFT in our DFT code. rev-vdW-DF2 made the structures and vibrations, from starts that learned potentials proposed, and r²SCAN+rVV10, optB88-vdW and RPBE are single points on those structures. optB88-vdW is close kin to rev-vdW-DF2, so their agreement shows little, and RPBE has no dispersion, so it binds large fragments too weakly. A star marks what is adsorbed. Each fragment is alone in its cell on a clean face, where a film that grows is crowded and rough. Energies are electronic, with no zero-point energy unless they say so. The slab is Al32Ni32, with its lowest 32 atoms held, in a cell of 0.94 nm² by 22.5 Å, with a dipole correction. Its k-mesh is 2×2 shifted for structures and 3×3 for energies, which are extrapolated from a Gaussian smearing of 0.2 eV. Each energy had a search for lower electronic states. rev-vdW-DF2's also tested for a magnet, and the other methods have spin only where it found one. Wavenumbers are with the slab held still, so by the reduced mass the stretch of a bond to one of its atoms is too low, by up to about half where that atom is much the lighter. Reactants and products are each at their lowest found, and apart, from runs that aren't among those timed here. Free molecules and solids were relaxed in rev-vdW-DF2 too, in cells and meshes of their own, and each method has one cutoff for them and the slab. Atoms count as bonded within 1.22 times the sum of their covalent radii plus 0.1 Å, and hollows of different stacking aren't told apart.", "search": "The learned potential PET-MAD began 18 scans and 40 guesses with the bonds half made, and refined the lowest, which it also tried at 24 other places. Another learned potential climbed from 32 copies of the lowest tops. DFT tried 1 of the lowest paths, and a lower one may exist. Moves between sites and conformers are taken to be faster than the step. One calculator jumped between all these structures, which is the likely cause of any warning on its trajectory's energy.", "known_errors": ["Against 15 barriers of small molecules on Ru, Rh, Ir and NiAl, derived from measurements (three are those of functionals that match molecular beams, one of them RPBE), the mean absolute error was 0.41 eV (46% of the mean size) in rev-vdW-DF2, 0.50 (55%) in r²SCAN+rVV10, 0.35 (39%) in optB88-vdW and 0.16 (18%) in RPBE. On average rev-vdW-DF2 put the 7 from the gas 0.56 eV (77%) too low, the 5 splittings on the surface 0.29 eV (31%) too low and the 3 recombinations 0.28 eV (22%) too high. In rev-vdW-DF2, 29 differences between them of over 0.2 eV (0.87 on average) were 58% off, and 86% had the right sign. So rev-vdW-DF2 missed our pass mark (0.2 eV and 25%, with differences under 50% off and 85% right in sign). RPBE met it. Trends between faces are barely tested. No measured case had a halogen, a precursor or a large ligand, or was on Mo or a silicide.", "In all 26 whole reactions that were checked against tabulated enthalpies (of metal halides, carbonyls and RuO₄), all four methods put the way from the gaseous precursor to the film too far uphill, by a mean 1.6 to 1.9 eV a molecule (47% to 57% of the mean size). Their spread doesn't show this error, and how it's shared among the steps is unknown.", "A random 162 steps were searched again on PET-MAD alone, about three times as hard and from another seed. In rev-vdW-DF2 its top was over 0.1 eV lower (about 14% of a typical barrier) in 24, and that much higher in 11. Only 10 of the lower ones were converged saddles that lead to the products, and those were at most 0.5 eV lower.", "As a test of the program alone, VASP made r²SCAN+rVV10 single points on the same structures for 1099 steps of smaller fragments without spin. Its barriers differed from our DFT code's by a mean 0.004 eV (0.6% of their mean size), and by at most 0.03."], "outcome": "The top is a saddle that was converged on DFT's forces, with a negative curvature along its mode. DFT relaxations from its two sides gave the structures before and after it. Those could stop at 0.05 eV/Å, so either may be a shelf and no true minimum.", "top_above_the_reactants_eV": {"rev-vdW-DF2": 1.3, "r²SCAN+rVV10": 1.63, "optB88-vdW": 1.24, "RPBE": 1.47, "range": "0.39 eV, 28% of their mean size (0.39 eV without RPBE)"}, "top_above_the_free_molecule_eV": {"rev-vdW-DF2": -0.86, "r²SCAN+rVV10": -1.09, "optB88-vdW": -0.85, "RPBE": -0.45, "range": "0.64 eV, 79% of their mean size (0.24 eV without RPBE)", "signs": "agree"}, "reaction_energy_eV": {"rev-vdW-DF2": 1.3, "r²SCAN+rVV10": 1.54, "optB88-vdW": 1.24, "RPBE": 1.43, "range": "0.30 eV, 22% of their mean size (0.30 eV without RPBE)", "signs": "agree"}, "rates": {"about": "By transition-state theory, at kT/h over the highest in free energy of the top and the two sides, with no tunnelling, diffusion or count of equivalent paths. Where two fragments meet, a constant is per site, and is to be multiplied by both coverages. The adsorbate's atoms vibrate harmonically on a rigid slab, with imaginary modes and those under 50 cm⁻¹ raised to that, which understates the entropy of what is loosely bound.", "°C": [200, 300, 400], "forward": {"rev-vdW-DF2_zero_point_change_to_the_top_eV": -0.03, "rev-vdW-DF2_prefactor_over_the_top_at_300_°C_per_s": "3.9e+12", "log10_rate_constant_per_s": {"rev-vdW-DF2": [-1.0, 1.4, 3.1], "r²SCAN+rVV10": [-4.4, -1.4, 0.7], "optB88-vdW": [-0.3, 2.0, 3.6], "RPBE": [-2.7, 0.0, 1.9], "range": [4.1, 3.4, 2.9], "range_without_RPBE": [4.1, 3.4, 2.9]}}, "backward": {"rev-vdW-DF2_zero_point_change_to_the_top_eV": -0.01, "rev-vdW-DF2_prefactor_over_the_top_at_300_°C_per_s": "2.6e+12", "log10_rate_constant_per_s": {"rev-vdW-DF2": [12.5, 12.5, 12.5], "r²SCAN+rVV10": [11.6, 11.8, 11.9], "optB88-vdW": [12.5, 12.5, 12.5], "RPBE": [12.1, 12.2, 12.3], "range": [0.9, 0.7, 0.6], "range_without_RPBE": [0.9, 0.7, 0.6]}}, "from_the_gas": {"about": "Of an ideal gas that is trapped at every collision, and then either leaves or takes this step, on 15 sites a nm².", "collisions_per_site_and_s_at_10_Pa": [12000.0, 11000.0, 10000.0], "log10_chance_per_collision": {"rev-vdW-DF2": [0.0, 0.0, 0.0], "r²SCAN+rVV10": [0.0, 0.0, 0.0], "optB88-vdW": [0.0, 0.0, 0.0], "RPBE": [0.0, -0.1, -0.3], "range": [0.0, 0.1, 0.3], "range_without_RPBE": [0.0, 0.0, 0.0]}}}, "in_rev-vdW-DF2": {"apart": {"AlF*": "Al to 2 Al and 2 Ni", "Al*": "Al to 2 Al and 2 Ni", "F*": "F to 1 Al"}, "along_the_path": {"before": {"eV_against_the_top_on_the_structures_mesh": -0.67, "parting_Al1–F2_Å": 1.8, "bonded": "Al to 2 Al and 2 Ni; F to 1 Al"}, "top": {"eV_against_the_top_on_the_structures_mesh": 0.0, "parting_Al1–F2_Å": 2.58, "bonded": "Al to 2 Al and 2 Ni; F to 1 Al"}, "after": {"eV_against_the_top_on_the_structures_mesh": -0.05, "parting_Al1–F2_Å": 3.6, "bonded": "Al to 2 Al and 2 Ni; F to 1 Al"}}, "at_the_top": {"bonds_to_the_slab_Å": {"Al1–Ni(s)": [2.33, 2.57], "Al1–Al(s)": [2.81, 3.0], "F2–Al(s)": [1.75]}, "bader_charge_e": -0.11, "bader_charges_e": {"Al1": 0.81, "F2": -0.92}, "work_function_eV": {"clean": 4.89, "with_it": 4.88}, "d_band_centre_of_the_bonded_atoms_when_clean_eV": -1.53, "largest_move_of_a_slab_atom_Å": 0.38, "wavenumbers_cm-1": "95i 89 110 127 224 462", "structure_Å": "Al1 0.00 0.00 1.85; F2 0.19 -2.56 2.06; Al(s) 1.85 -0.79 -0.11; Al(s) -1.64 1.65 -0.05; Ni(s) -0.80 -0.72 -0.22; Ni(s) 0.88 1.52 -0.03; Al(s) 0.10 -3.07 0.38"}}, "notes": ["No barrier was sought between the gas and its adsorbed state."], "run_times": ["a search for a fragment's poses with the learned potential PET-MAD (66 atoms): 137 s on 16 vCPUs (AMD EPYC).", "a search for a step's saddles with the learned potential PET-MAD (66 atoms): 1,093 s on 16 vCPUs (AMD EPYC).", "rev-vdW-DF2 search for a saddle and its ends in our DFT code, with the learned potential PET-MAD choosing the steps (66 atoms): 295 s on 16 vCPUs (Intel Xeon).", "rev-vdW-DF2 relaxation of a slab in our DFT code (64 atoms): 23 s on 16 vCPUs (AMD EPYC).", "rev-vdW-DF2 single point on a slab in our DFT code, with a search for lower electronic states, 3 runs (64 to 66 atoms): 11 to 215 s each on 16 vCPUs (AMD EPYC).", "r²SCAN+rVV10 single point on a slab in our DFT code, with a search for lower electronic states, 2 runs (64 to 66 atoms): 71 to 87 s each on 16 vCPUs (AMD EPYC).", "optB88-vdW single point on a slab in our DFT code, with a search for lower electronic states, 2 runs (64 to 66 atoms): 18 to 46 s each on 16 vCPUs (AMD EPYC).", "RPBE single point on a slab in our DFT code, with a search for lower electronic states, 2 runs (64 to 66 atoms): 17 to 36 s each on 16 vCPUs (AMD EPYC).", "searches for saddles and their ends with a learned potential, and not DFT (66 atoms): 32 s on one shared H100.", "rev-vdW-DF2 force constants of an adsorbate by finite differences in our DFT code (66 atoms): 150 s on 16 vCPUs (AMD EPYC)."]}